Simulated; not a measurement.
{"material": "Au(111) on W₂B(101) (CuAl₂ structure)", "family": "metal films on borides", "design": {"metal": "Au(111)", "substrate": "W2B(101)"}, "interface": "Au(111) on W₂B(101) (CuAl₂ structure)", "metal_structure": "fcc", "model": "A clean film on a clean face, at 0 K. It is strained to a common cell with at least six of its atoms to a layer, and never to a smaller one or a multiple of that, even where the two lattices match, so it usually meets the face at many different sites. The work of adhesion is the work to part them, or twice the metal's surface energy if that is less. The contact angle follows from it by the Young–Dupré equation.", "method": "r²SCAN+rVV10 with PAW at 450 eV, in the DFT code. The learned potential PET-MAD searched for the face's reconstruction and the film's placing, and DFT relaxed the lowest that it found, with the ceramic's lower half held and the film's outer layers rigid. There is no dipole correction. The metal's surface energy is for the film's own strain, by r²SCAN+rVV10, with its own PAW datasets and a smooth cutoff centred on 420 eV. The crystal was strained in the plane as the film is, and its planes' spacing was relaxed. A slab of eight such planes, with one cell in the plane and so no room to reconstruct, was relaxed along its normal, and counted from that crystal. Left free, its planes had moved sideways by under 0.5 Å. With no strain that method gives 1.21 J/m², against 1.22 at 450 eV in the DFT code. Each material's crystal, the ceramic's surface energy and an insulator's band edges were calculated once beforehand, and aren't among this design's timed runs. The crystals and edges are from the DFT code, and a surface energy whose method isn't given above is from the DFT code.", "check_against_measurements": {"summary": "The work of adhesion was compared with published wetting, mostly read at second hand (Samsonov 1973, Passerone 2006 and 2007, and others). Nearly all is of liquid drops, whose works were divided by 0.78, the median ratio of the liquids' measured tensions to the calculated surface energies. On 18 pairs, changes were 1.21 J/m² off, against 1.36 for predicting none. All 18 were calculated to wet fully, though 13 were measured at over 90°, perhaps on oxidised faces. Each value is then twice the metal's surface energy, whatever the substrate. With one disputed pair, Cu on TiB₂, the method is no better than predicting no change. The height is unchecked. Those pairs are all on TiB₂, ZrB₂ and HfB₂, so the other borides are unchecked, as are films of Sb, Bi and compounds.", "properties": {"work of adhesion": {"bar": "missed, with an error in a change of 1.21 J/m² where at most 0.45 was allowed, and 55% of signs right where 80% were needed", "least_change_taken_as_resolved": "1.3 J/m²"}}}, "caution": "Some of these results are doubtful; see the notes after them.", "work_of_adhesion_J_per_m2": 2.08, "work_to_part_J_per_m2": 3.28, "work_to_part_before_sides_relax_J_per_m2": 4.03, "work_to_part_by_PET_MAD_J_per_m2": 2.45, "given_back_as_sides_relax_J_per_m2": {"film": 0.5, "ceramic": 0.25}, "contact_angle_degrees": 0, "metal_surface_energy_J_per_m2": 1.04, "ceramic_surface_energy_mean_of_both_faces_J_per_m2": 3.9, "first_layer_above_highest_ceramic_atom_angstrom": 2.07, "first_layer_to_nearest_ceramic_atom": {"Au–W": {"least_angstrom": 2.71, "mean_angstrom": 2.77, "film_atoms": 12, "film_atoms_near_the_least": 12, "near_means_within_angstrom": 0.35}, "Au–B": {"least_angstrom": 2.26, "mean_angstrom": 3.13, "film_atoms": 12, "film_atoms_near_the_least": 2, "near_means_within_angstrom": 0.35}}, "in_the_top_angstrom_of_a_cell_of_the_bare_face": "2 W and 1 B", "area_angstrom2": 81.1, "film_principal_strains": [-0.0303, -0.0427], "angle_as_laid_between_film_shortest_in_plane_bond_and_face_shortest_repeat_degrees": 7.6, "k_mesh": [5, 2, 1], "crystals": ["W₂B is indexed in I4/mcm, with a = 5.551 Å, c = 4.748 Å, as DFT relaxed it. It started from the Crystallography Open Database's entry 1511333, which PET-MAD relaxed first."], "structure_relaxed_by_PET_MAD": {"cell_angstrom": [[3.358, 4.42, 0.0], [-11.632, 8.839, 0.0], [0.0, 0.0, 30.227]], "elements": ["W", "W", "W", "W", "B", "B", "B", "B", "W", "W", "W", "W", "W", "W", "W", "W", "B", "B", "B", "B", "W", "W", "W", "W", "W", "W", "W", "W", "B", "B", "B", "B", "W", "W", "W", "W", "W", "W", "W", "W", "B", "B", "B", "B", "W", "W", "W", "W", "W", "W", "W", "W", "B", "B", "B", "B", "W", "W", "W", "W", "W", "W", "W", "W", "B", "B", "B", "B", "W", "W", "W", "W", "Au", "Au", "Au", "Au", "Au", "Au", "Au", "Au", "Au", "Au", "Au", "Au", "Au", "Au", "Au", "Au", "Au", "Au", "Au", "Au", "Au", "Au", "Au", "Au", "Au", "Au", "Au", "Au", "Au", "Au", "Au", "Au", "Au", "Au", "Au", "Au", "Au", "Au", "Au", "Au", "Au", "Au", "Au", "Au", "Au", "Au", "Au", "Au"], "positions_angstrom": [[-3.309, 8.253, 5.5], [-7.897, 8.253, 5.5], [2.507, 3.834, 5.5], [-2.08, 3.834, 5.5], [-5.526, 7.701, 5.567], [-10.113, 7.701, 5.567], [0.29, 3.282, 5.567], [-4.297, 3.282, 5.567], [-4.447, 5.588, 5.92], [-5.675, 10.007, 5.92], [-10.263, 10.007, 5.92], [0.141, 5.588, 5.92], [-2.14, 6.293, 7.037], [-6.728, 6.293, 7.037], [-7.956, 10.713, 7.037], [-0.912, 1.873, 7.037], [-6.781, 8.662, 7.468], [-11.368, 8.662, 7.468], [-0.965, 4.243, 7.468], [-5.552, 4.243, 7.468], [-4.476, 8.066, 7.722], [-9.063, 8.066, 7.722], [1.34, 3.646, 7.722], [-3.247, 3.646, 7.722], [-4.463, 5.702, 8.917], [-5.691, 10.122, 8.917], [-10.279, 10.122, 8.917], [0.125, 5.702, 8.917], [-2.171, 5.136, 9.205], [-6.758, 5.136, 9.205], [-7.987, 9.555, 9.205], [-0.942, 0.716, 9.205], [-2.247, 7.495, 9.494], [-6.834, 7.495, 9.494], [-8.063, 11.915, 9.494], [-1.018, 3.076, 9.494], [-4.546, 8.104, 10.739], [-9.135, 8.09, 10.759], [1.269, 3.682, 10.731], [-3.319, 3.689, 10.767], [-3.358, 6.04, 11.006], [-7.934, 6.012, 10.966], [-9.174, 10.439, 10.988], [-2.117, 1.594, 10.961], [-5.658, 5.487, 11.333], [-6.892, 9.914, 11.328], [0.16, 1.066, 11.325], [-1.069, 5.514, 11.332], [-2.339, 7.56, 12.558], [-6.958, 7.536, 12.497], [-8.168, 11.956, 12.524], [-1.141, 3.132, 12.484], [-4.678, 7.022, 12.868], [-5.938, 11.422, 12.983], [1.125, 2.608, 12.846], [-0.106, 7.045, 12.98], [-3.399, 4.985, 13.162], [-4.707, 9.374, 13.144], [-9.231, 9.362, 13.139], [1.121, 4.969, 13.135], [-5.756, 5.61, 14.384], [-6.982, 9.893, 14.489], [0.059, 1.153, 14.331], [-1.126, 5.52, 14.458], [-5.744, 7.856, 14.446], [-6.964, 12.165, 14.434], [0.099, 3.402, 14.371], [-1.096, 7.792, 14.461], [-3.508, 7.477, 14.875], [-7.957, 7.242, 14.907], [-9.296, 11.682, 14.828], [-2.118, 2.904, 14.904], [-8.699, 11.528, 17.473], [-6.232, 13.632, 16.09], [-10.131, 13.755, 16.285], [-12.708, 13.665, 17.284], [-8.098, 15.572, 17.015], [-11.059, 15.96, 17.595], [-13.797, 16.217, 17.314], [-16.596, 15.838, 17.276], [-11.879, 18.194, 16.061], [-15.362, 18.452, 16.77], [-6.053, 10.982, 17.183], [-3.894, 12.934, 17.309], [-7.404, 10.13, 19.759], [-5.73, 12.347, 19.728], [-8.496, 12.736, 19.897], [-11.292, 13.051, 19.698], [-6.832, 14.914, 19.705], [-9.592, 15.249, 19.829], [-12.46, 15.603, 19.935], [-15.22, 15.986, 19.837], [-10.772, 17.817, 19.823], [-13.528, 18.191, 19.524], [-16.282, 18.565, 19.59], [-14.609, 20.765, 19.811], [-6.143, 9.148, 22.36], [-4.464, 11.357, 22.36], [-7.242, 11.726, 22.36], [-10.02, 12.094, 22.36], [-5.563, 13.936, 22.36], [-8.341, 14.304, 22.36], [-11.12, 14.672, 22.36], [-13.898, 15.04, 22.36], [-9.44, 16.882, 22.36], [-12.219, 17.25, 22.36], [-14.997, 17.618, 22.36], [-13.318, 19.828, 22.36], [-8.728, 11.112, 24.727], [-7.049, 13.322, 24.727], [-9.827, 13.69, 24.727], [-12.605, 14.058, 24.727], [-8.148, 15.9, 24.727], [-10.926, 16.268, 24.727], [-13.704, 16.636, 24.727], [-16.483, 17.005, 24.727], [-12.025, 18.846, 24.727], [-14.803, 19.214, 24.727], [-5.95, 10.744, 24.727], [-4.27, 12.953, 24.727]]}, "structure_relaxed_by_DFT": {"cell_angstrom": [[3.358, 4.42, 0.0], [-11.632, 8.839, 0.0], [0.0, 0.0, 30.227]], "elements": ["W", "W", "W", "W", "B", "B", "B", "B", "W", "W", "W", "W", "W", "W", "W", "W", "B", "B", "B", "B", "W", "W", "W", "W", "W", "W", "W", "W", "B", "B", "B", "B", "W", "W", "W", "W", "W", "W", "W", "W", "B", "B", "B", "B", "W", "W", "W", "W", "W", "W", "W", "W", "B", "B", "B", "B", "W", "W", "W", "W", "W", "W", "W", "W", "B", "B", "B", "B", "W", "W", "W", "W", "Au", "Au", "Au", "Au", "Au", "Au", "Au", "Au", "Au", "Au", "Au", "Au", "Au", "Au", "Au", "Au", "Au", "Au", "Au", "Au", "Au", "Au", "Au", "Au", "Au", "Au", "Au", "Au", "Au", "Au", "Au", "Au", "Au", "Au", "Au", "Au", "Au", "Au", "Au", "Au", "Au", "Au", "Au", "Au", "Au", "Au", "Au", "Au"], "positions_angstrom": [[-3.309, 8.253, 5.5], [-7.897, 8.253, 5.5], [2.507, 3.834, 5.5], [-2.08, 3.834, 5.5], [-5.526, 7.701, 5.567], [-10.113, 7.701, 5.567], [0.29, 3.282, 5.567], [-4.297, 3.282, 5.567], [-4.447, 5.588, 5.92], [-5.675, 10.007, 5.92], [-10.263, 10.007, 5.92], [0.141, 5.588, 5.92], [-2.14, 6.293, 7.037], [-6.728, 6.293, 7.037], [-7.956, 10.713, 7.037], [-0.912, 1.873, 7.037], [-6.781, 8.662, 7.468], [-11.368, 8.662, 7.468], [-0.965, 4.243, 7.468], [-5.552, 4.243, 7.468], [-4.476, 8.066, 7.722], [-9.063, 8.066, 7.722], [1.34, 3.646, 7.722], [-3.247, 3.646, 7.722], [-4.463, 5.702, 8.917], [-5.691, 10.122, 8.917], [-10.279, 10.122, 8.917], [0.125, 5.702, 8.917], [-2.171, 5.136, 9.205], [-6.758, 5.136, 9.205], [-7.987, 9.555, 9.205], [-0.942, 0.716, 9.205], [-2.247, 7.495, 9.494], [-6.834, 7.495, 9.494], [-8.063, 11.915, 9.494], [-1.018, 3.076, 9.494], [-4.544, 8.107, 10.74], [-9.139, 8.103, 10.763], [1.269, 3.678, 10.736], [-3.322, 3.687, 10.759], [-3.354, 6.025, 10.976], [-7.938, 6.013, 10.949], [-9.175, 10.434, 10.977], [-2.123, 1.588, 10.946], [-5.659, 5.516, 11.327], [-6.896, 9.94, 11.33], [0.149, 1.088, 11.321], [-1.078, 5.518, 11.316], [-2.355, 7.555, 12.509], [-6.965, 7.553, 12.462], [-8.186, 11.96, 12.497], [-1.15, 3.13, 12.458], [-4.687, 7.055, 12.884], [-5.949, 11.461, 12.986], [1.11, 2.616, 12.889], [-0.108, 7.059, 12.949], [-3.412, 4.996, 13.131], [-4.704, 9.403, 13.109], [-9.238, 9.394, 13.142], [1.11, 4.971, 13.103], [-5.754, 5.596, 14.339], [-6.988, 9.913, 14.467], [0.012, 1.142, 14.342], [-1.152, 5.538, 14.39], [-5.74, 7.854, 14.382], [-6.991, 12.2, 14.418], [0.065, 3.419, 14.355], [-1.118, 7.81, 14.438], [-3.508, 7.518, 14.877], [-7.946, 7.25, 14.873], [-9.319, 11.812, 14.86], [-2.146, 2.818, 14.892], [-8.534, 11.303, 17.44], [-6.296, 13.593, 16.051], [-9.701, 13.756, 16.753], [-12.591, 13.796, 17.067], [-7.919, 15.789, 16.928], [-10.944, 16.063, 17.552], [-13.717, 16.252, 17.26], [-16.527, 15.918, 17.26], [-11.878, 18.21, 16.025], [-15.224, 18.482, 16.794], [-5.882, 11.01, 17.203], [-3.849, 13.026, 17.202], [-7.309, 10.184, 19.75], [-5.659, 12.418, 19.657], [-8.425, 12.799, 19.747], [-11.198, 13.142, 19.479], [-6.761, 14.989, 19.674], [-9.5, 15.34, 19.78], [-12.374, 15.692, 19.86], [-15.137, 16.062, 19.781], [-10.672, 17.909, 19.714], [-13.428, 18.262, 19.32], [-16.179, 18.639, 19.574], [-14.524, 20.84, 19.726], [-6.078, 9.194, 22.215], [-4.399, 11.404, 22.215], [-7.177, 11.772, 22.215], [-9.956, 12.14, 22.215], [-5.498, 13.982, 22.215], [-8.276, 14.35, 22.215], [-11.055, 14.718, 22.215], [-13.833, 15.087, 22.215], [-9.375, 16.928, 22.215], [-12.154, 17.296, 22.215], [-14.932, 17.665, 22.215], [-13.253, 19.875, 22.215], [-8.663, 11.158, 24.582], [-6.984, 13.368, 24.582], [-9.762, 13.736, 24.582], [-12.54, 14.105, 24.582], [-8.083, 15.946, 24.582], [-10.861, 16.314, 24.582], [-13.639, 16.683, 24.582], [-16.418, 17.051, 24.582], [-11.96, 18.892, 24.582], [-14.738, 19.261, 24.582], [-5.885, 10.79, 24.582], [-4.206, 13.0, 24.582]]}, "work_of_adhesion_is_capped": "The calculated work to part is larger than the metal's own work of cohesion, so the work of adhesion is the latter. The work to part is the interface's, and a margin of under about 0.1 J/m² doesn't settle which would break first.", "notes_on_the_results": {"warnings": ["The first layer has been pulled out of shape. For 1 of its 12 Au, the nearest atom of the film's other layers is 3.85 Å away, against 2.86 Å as it was laid. Parting the film just behind that layer wasn't calculated.", "To fit the cell, the film's area is reduced by over 5%. The metal's surface energy is that strained film's. The comparison with measurements used unstrained ones, so it doesn't test this one.", "The work to part, the contact angle and any cap on the work of adhesion are the strained film's too. A thick film or a drop would shed the strain, and its values would need a less strained cell.", "In every placing that PET-MAD tried, some atom left its layer, so this interface is not abrupt."]}, "run_times": ["search of a film's placings with PET-MAD (120 atoms): 136 s on 16 vCPUs (AMD EPYC).", "r²SCAN+rVV10 relaxation of a slab, 5 runs (48 to 120 atoms): 49 to 918 s each on 16 vCPUs (AMD EPYC).", "r²SCAN+rVV10 relaxation of a metal's crystal and slab, 4 runs (8 atoms): 27 to 81 s each on 16 vCPUs (Intel Xeon)."]}